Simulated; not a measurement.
{"property": "formation energy and charge levels of a defect in a 2D semiconductor or insulator", "host": "monolayer WS₂ (2H)", "formula": "WS2", "defect": "Cl on a site of S beside Cl on a site of S in the same plane of atoms", "symbol": "Cl_S–Cl_S", "series": ["Atoms on a site of S, beside another of the same in the same plane of atoms, in monolayer WS₂, with what is put in changing", "Monolayers with Cl on the site of an anion beside Cl on the site of an anion in the same plane of atoms, with the host changing"], "method": "Plane-wave PAW DFT in our DFT code, on a free-standing monolayer that repeats only in its plane, with no symmetry and no vibrations. r²SCAN+rVV10 made 80 rough relaxations in a cell of 48 sites at one k-point, from different sites, remade bonds, random moves and net spins, and from the lowest neutral shapes among 120 relaxations in the learned potential PET-MAD and in another. r²SCAN+rVV10 relaxed the lowest few at each charge in the main cell of 108 sites at Γ, and HSE06, which has no dispersion here, relaxed the lowest few of those, and each charge's shape at the next. r²SCAN+rVV10 also tried HSE06's lowest. rev-vdW-DF2 relaxed only r²SCAN+rVV10's lowest, or failing that HSE06's. Each of these three functionals has its own lattice, which is held. Forces were brought under 0.025 eV/Å. The charges from −2 to +2 were tried. The screened hybrid is a single point on HSE06's structure. It is r²SCAN with a share of exact exchange that follows the sheet's calculated screening, from 7% at short range to 100% at long range. Spin–orbit coupling is only in the values that name it, which are single points with any moment along the normal. Each listed charge's lowest state in the main cell was tested by our DFT code's search for lower electronic states. A charged cell is corrected to a lone defect by our own form of the dielectric-slab correction (after Komsa and others, Phys. Rev. X 4, 031044), with r²SCAN+rVV10's static polarisabilities and the far atoms' potentials.", "lab_check_and_known_error": "This kind missed its lab check for levels, sites and ionisation energies, and passed it for the type of doping. The levels were measured by tunnelling in Mo and W dichalcogenides on substrates, while these sheets are free, and are themselves uncertain by 0.1 to 0.35 eV. With spin–orbit shifts added, HSE06's one-electron levels missed 21 measured depths by 0.30 eV on average (14% of the gap, against a mark of 10%), mostly by being shallower, and ordered 87% of clearly different pairs rightly. Its charge transition levels missed 12 by 0.29 eV (15%), the screened hybrid's by 0.27 (14%), and both ordered only 55% rightly. HSE06 had the measured type of doping in 24 of 26 cases, and the site, shape or spin in 10 of 14, some of them measured on thicker crystals, and two hosts' ionisation energies missed by 3% on average. Before doubtful measurements were set aside those were 25 of 29, 10 of 15 and, for three hosts, 6%. No formation energy was checked against a measurement. In r²SCAN+rVV10, and mostly in Mo and W dichalcogenides, a cell about twice as large moved formation energies and levels by 0.02 eV on average (under 1% of the mean energy or gap), though a shallow carrier's can move by 0.2. In that functional VASP repeated 49 formation energies to 0.02 eV on average (0.7% of their mean size), and 99 levels to under 0.01 eV (0.3% of the gap). In 59 cases from across this kind, a search with three times the starts found an HSE06 state that was over 0.1 eV lower (4% of a typical gap) at 10 of 195 charges, by up to 0.85 eV, though at none in a Mo or W dichalcogenide.", "definitions": "A defect counts as named while its guests stay near their sites and no other atom leaves its own by most of a bond. Other defects of the same atoms, such as swaps, weren't searched in full. Charge transition levels are thermodynamic, between the lowest shapes and spins found at each charge, and include the weakly screened energy of charging a sheet in vacuum. Of the band gaps, only the screened hybrid's and G₀W₀'s have that energy too, so a level just beyond another method's edge (a negative depth) can be inside a free sheet's gap. The screened hybrid's depths can be a few tenths of an eV too large, as its gap is mostly wider than G₀W₀'s and lacks spin–orbit coupling. A substrate or a dielectric would narrow the gap, and make donors and acceptors shallower. A carrier spreads over the cell if its mean weight on the outer half of the atoms is over 60% of that on all. A charge that is only such a carrier isn't counted, and a method that doesn't hold a charge has no value for its levels. A defect that is positive at mid-gap acts as a donor, and one that is negative as an acceptor, while a neutral one may still be a deep trap. There two charges are given where a level lies within 0.1 eV, and a neutral defect's spread carrier counts as given up. The screening length is 2π times the in-plane polarisability. One-electron levels are Kohn–Sham eigenvalues above that method's valence band, aligned by the far atoms with no charge correction. They're among the ten bands on either side of the last filled one, less those that spread over the cell. Without spin or spin–orbit coupling each holds two electrons. HSE06's solid reservoirs have r²SCAN+rVV10's cells, which are scaled to its own minimum unless they hold layers, chains or molecules. In a limit that is rich in one of the host's elements, the monolayer sets the other's, and no further compound is considered. A method in which the monolayer is unstable against its elements has no such limits. Heights count from the bent sheet, and nearest atoms are in Å from the defect's middle, with z along the normal. Moments are Hirshfeld's. A small v is a vacancy.", "notes": ["Cl_S–Cl_S(0) is counted, in r²SCAN+rVV10 and the runs that start from it, with a net spin of 0 μB.", "Cl_S–Cl_S(0) has another spin within 0.05 eV in HSE06, so its spin is undecided.", "Cl_S–Cl_S(-1) is counted, in r²SCAN+rVV10 and the runs that start from it, with another shape. There: One Cl lies 0.16 Å outwards and 0.09 Å sideways from a site of S, with 3 W at 2.49 (×2) and 2.67 Å. One Cl lies 0.64 Å outwards and 0.30 Å sideways from a site of S, with 2 W at 2.56 and 2.62 Å. From it, that site's other neighbours are 1 W at 3.20 Å. The two sites are 3.17 Å apart, in one plane of atoms. Of the host's atoms, these have drawn together: W–W from 3.17 to 2.76 Å. The Cl and the other Cl are 3.04 Å apart.", "In HSE06 the level to the charge -2 lies well inside the conduction band, and isn't listed.", "In HSE06 the charge -1 is stable over less than 0.15 eV, which is within the method's error."], "host_values": {"lattice_constants_Å": {"HSE06": [3.159], "r²SCAN+rVV10": [3.17], "rev-vdW-DF2": [3.173]}, "bonds_in_HSE06_Å": {"W–S": [2.4]}, "band_gap_eV": {"HSE06": 2.36, "screened hybrid": 2.93, "r²SCAN+rVV10": 1.97, "rev-vdW-DF2": 1.86, "r²SCAN+rVV10 with spin–orbit coupling": 1.71, "G₀W₀ from r²SCAN, on HSE06's structure": 2.7}, "valence_band_from_the_vacuum_eV": {"HSE06": -6.11, "screened hybrid": -6.43, "r²SCAN+rVV10": -5.95, "rev-vdW-DF2": -5.93, "r²SCAN+rVV10 with spin–orbit coupling": -5.72}, "static_screening_length_in_r²SCAN+rVV10_Å": 37.7, "formation_energy_eV_per_formula_unit": {"HSE06": -2.74, "r²SCAN+rVV10": -2.55, "rev-vdW-DF2": -2.49}}, "formation_energy_when_neutral_eV": {"caution": "Some of these results are doubtful; see the notes after them.", "from Cl₂ gas and α-S": {"HSE06": 3.35, "r²SCAN+rVV10": 2.66, "rev-vdW-DF2": 2.64}, "on the two limits": "They are lower bounds, since a guest's own compounds with the host's elements may form first, which can raise them by several eV.", "W-rich, with Cl from Cl₂ gas": {"HSE06": 0.61, "r²SCAN+rVV10": 0.11, "rev-vdW-DF2": 0.15}, "S-rich, with Cl from Cl₂ gas": {"HSE06": 3.35, "r²SCAN+rVV10": 2.66, "rev-vdW-DF2": 2.64}, "notes_on_the_results": {"caution": ["At the charge 0, r²SCAN+rVV10 has another shape or spin than HSE06, and rev-vdW-DF2 starts from that."]}}, "energy_to_part_it_into_its_two_neutral_defects_eV": {"HSE06": 0.29, "r²SCAN+rVV10": 0.33, "rev-vdW-DF2": 0.45}, "charge_with_the_Fermi_level_at_mid_gap": {"HSE06": "+1", "screened hybrid": "+1", "r²SCAN+rVV10": "+1", "rev-vdW-DF2": "+1 or 0"}, "charges_stable_within_the_gap": {"HSE06": [2, 1, 0, -1], "screened hybrid": [2, 1, 0, -1]}, "charge_transition_levels": [{"transition": "(+2/+1)", "from_the_vacuum_eV": {"HSE06": -5.73, "screened hybrid": -5.76, "r²SCAN+rVV10": -5.76, "rev-vdW-DF2": -5.81, "r²SCAN+rVV10 with spin–orbit coupling": -5.77}, "above_the_valence_band_eV": {"HSE06": 0.38, "screened hybrid": 0.67, "r²SCAN+rVV10": 0.2, "rev-vdW-DF2": 0.12, "r²SCAN+rVV10 with spin–orbit coupling": -0.04}, "below_the_conduction_band_eV": {"HSE06": 1.98, "screened hybrid": 2.26, "r²SCAN+rVV10": 1.78, "rev-vdW-DF2": 1.75, "r²SCAN+rVV10 with spin–orbit coupling": 1.75}}, {"transition": "(+1/0)", "caution": "Some of these results are doubtful; see the notes after them.", "from_the_vacuum_eV": {"HSE06": -4.73, "screened hybrid": -4.77, "r²SCAN+rVV10": -4.81, "rev-vdW-DF2": -5.0, "r²SCAN+rVV10 with spin–orbit coupling": -4.83}, "above_the_valence_band_eV": {"HSE06": 1.39, "screened hybrid": 1.66, "r²SCAN+rVV10": 1.14, "rev-vdW-DF2": 0.93, "r²SCAN+rVV10 with spin–orbit coupling": 0.89}, "below_the_conduction_band_eV": {"HSE06": 0.98, "screened hybrid": 1.27, "r²SCAN+rVV10": 0.83, "rev-vdW-DF2": 0.93, "r²SCAN+rVV10 with spin–orbit coupling": 0.82}, "notes_on_the_results": {"caution": ["At the charge 0, r²SCAN+rVV10 has another shape or spin than HSE06, and rev-vdW-DF2 starts from that."]}}, {"transition": "(0/-1)", "from_the_vacuum_eV": {"HSE06": -3.83, "screened hybrid": -3.92, "r²SCAN+rVV10": -3.94, "rev-vdW-DF2": -4.03, "r²SCAN+rVV10 with spin–orbit coupling": -3.95}, "above_the_valence_band_eV": {"HSE06": 2.28, "screened hybrid": 2.51, "r²SCAN+rVV10": 2.01, "rev-vdW-DF2": 1.9, "r²SCAN+rVV10 with spin–orbit coupling": 1.77}, "below_the_conduction_band_eV": {"HSE06": 0.08, "screened hybrid": 0.41, "r²SCAN+rVV10": -0.04, "rev-vdW-DF2": -0.04, "r²SCAN+rVV10 with spin–orbit coupling": -0.06}, "notes_on_the_results": {"caution": ["At the charge 0, r²SCAN+rVV10 has another shape or spin than HSE06, and rev-vdW-DF2 starts from that. At the charge -1, r²SCAN+rVV10 has another shape or spin than HSE06, and rev-vdW-DF2 starts from that."]}}], "agreement_of_the_methods": "HSE06, r²SCAN+rVV10 and rev-vdW-DF2 agree on the sign of the formation energy from the elements, and span 0.71 eV, or 21% of the largest. HSE06, screened hybrid, r²SCAN+rVV10 and rev-vdW-DF2 agree on its charge at mid-gap, though a level lies close to there. From the vacuum, the 4 functionals' (+2/+1) levels span 0.08 eV, or 3% of HSE06's gap. From the vacuum, the 4 functionals' (+1/0) levels span 0.27 eV, or 11% of HSE06's gap. From the vacuum, the 4 functionals' (0/-1) levels span 0.20 eV, or 8% of HSE06's gap.", "states": [{"charge": 2, "method": "HSE06", "net_spin_μB": 0, "structure": "One Cl lies 0.08 Å outwards from a site of S, with 3 W at 2.46 Å. One Cl lies 0.08 Å outwards from a site of S, with 3 W at 2.46 Å. The two sites are 3.16 Å apart, in one plane of atoms. The Cl and the other Cl are 3.19 Å apart.", "Bader_charges_e": ["Cl -0.53", "Cl -0.53"], "one_electron_levels_in_the_gap_eV": {"HSE06": ["1.95 (×2): empty, 61% on W, 27% on S, 12% on Cl", "2.09: empty, 63% on W, 29% on S, 8% on Cl"], "r²SCAN+rVV10 with spin–orbit coupling": ["1.14 (×2): empty", "1.27 (×2): empty", "1.43 (×2): empty", "1.54 (×2): empty", "1.65 (×2): empty"]}, "charge_correction_eV": 3.16, "nearest_atoms": ["Cl 0.80 -1.38 1.67", "Cl -0.80 1.38 1.67", "W -0.81 -0.47 0.05", "W 2.38 -0.44 0.04", "W 0.81 2.28 0.04", "W 0.79 -3.22 0.04", "W -2.40 2.30 0.03", "S 0.78 -1.37 -1.48", "S -0.80 1.36 -1.48", "S -2.38 4.13 1.58", "S 2.38 -4.12 1.58", "S 0.80 4.12 1.58", "S 3.97 -1.37 1.58", "S -0.80 -4.13 1.59", "S -3.97 1.38 1.58", "S -2.39 -1.38 1.60", "S 2.39 1.38 1.59"]}, {"charge": 1, "method": "HSE06", "net_spin_μB": 1, "structure": "One Cl lies 0.24 Å outwards and 0.17 Å sideways from a site of S, with 3 W at 2.48 (×2) and 2.79 Å. One Cl lies 0.08 Å outwards from a site of S, with 3 W at 2.45, 2.47 and 2.51 Å. The two sites are 3.16 Å apart, in one plane of atoms. The Cl and the other Cl are 3.32 Å apart.", "largest_moments_μB": ["W 0.64", "Cl 0.10", "W 0.06"], "Bader_charges_e": ["Cl -0.55", "Cl -0.54"], "one_electron_levels_in_the_gap_eV": {"HSE06": ["0.86: up, filled, 62% on W, 22% on S, 16% on Cl", "2.17: up, empty, 65% on W, 27% on S, 8% on Cl", "2.30: up, empty, 66% on W, 28% on S, 6% on Cl", "2.26 (×2): down, empty, 64% on W, 28% on S, 8% on Cl"], "r²SCAN+rVV10 with spin–orbit coupling": ["0.87: filled", "1.43: empty", "1.49: empty", "1.54: empty"]}, "charge_correction_eV": 0.8, "nearest_atoms": ["Cl 0.87 -1.41 1.82", "Cl -0.87 1.41 1.65", "W 2.30 -0.42 0.07", "W 0.73 -3.17 0.07", "W 0.73 2.32 0.02", "W -2.47 2.34 0.00", "W -0.91 -0.40 -0.08", "S 0.72 -1.35 -1.48", "S 3.91 -1.33 1.59", "S 2.32 -4.10 1.60", "S -0.87 1.45 -1.54", "S -2.43 -1.32 1.53", "S -2.45 4.15 1.57", "S 2.31 1.42 1.60", "S 0.72 4.15 1.57", "S -4.04 1.40 1.55", "S -0.88 -4.08 1.59"]}, {"charge": 0, "method": "HSE06", "net_spin_μB": 2, "structure": "One Cl lies 0.18 Å outwards and 0.10 Å sideways from a site of S, with 3 W at 2.49 (×2) and 2.79 Å. One Cl lies 0.17 Å outwards and 0.09 Å sideways from a site of S, with 3 W at 2.49 (×2) and 2.79 Å. The two sites are 3.15 Å apart, in one plane of atoms. The Cl and the other Cl are 3.28 Å apart.", "largest_moments_μB": ["W 1.20", "Cl 0.10", "Cl 0.10", "W 0.08", "W 0.08", "S 0.06", "W 0.05"], "Bader_charges_e": ["Cl -0.57", "Cl -0.57"], "one_electron_levels_in_the_gap_eV": {"HSE06": ["0.97: up, filled, 64% on W, 21% on S, 14% on Cl", "1.25: up, filled, 64% on W, 27% on S, 8% on Cl", "0.08: down, filled, 66% on W, 32% on S"], "r²SCAN+rVV10 with spin–orbit coupling": ["0.92 (×2): filled", "1.55 (×2): empty"]}, "nearest_atoms": ["Cl 0.82 -1.42 1.74", "Cl -0.82 1.42 1.74", "W 0.72 -3.22 0.03", "W -2.43 2.24 0.03", "W 2.36 -0.45 0.04", "W 0.79 2.27 0.04", "W -1.04 -0.60 -0.17", "S 0.75 -1.39 -1.50", "S -0.82 1.35 -1.50", "S 3.92 -1.40 1.59", "S 0.75 4.10 1.59", "S 2.31 -4.15 1.58", "S -2.44 4.07 1.58", "S -4.02 1.30 1.55", "S -0.89 -4.13 1.55", "S 2.36 1.36 1.61", "S -2.47 -1.42 1.53"], "next_states_found": [{"higher_by_eV": {"HSE06": 0.01}, "net_spin_μB": 0, "structure": "One Cl lies 0.40 Å outwards and 0.31 Å sideways from a site of S, with 3 W at 2.50 (×2) and 3.07 Å. One Cl lies 0.15 Å outwards from a site of S, with 3 W at 2.49 (×2) and 2.63 Å. The two sites are 3.15 Å apart, in one plane of atoms. The Cl and the other Cl are 3.24 Å apart."}, {"higher_by_eV": {"HSE06": 0.05}, "net_spin_μB": 0, "structure": "One Cl lies 0.48 Å outwards and 0.36 Å sideways from a site of S, with 3 W at 2.52 (×2) and 3.12 Å. One Cl lies 0.06 Å outwards from a site of S, with 3 W at 2.44 and 2.49 (×2) Å. The two sites are 3.16 Å apart, in one plane of atoms. The Cl and the other Cl are 3.49 Å apart."}]}, {"charge": -1, "method": "HSE06", "net_spin_μB": 1, "structure": "One Cl lies 0.94 Å outwards and 0.36 Å sideways from a site of S, with 1 W at 2.56 Å. From it, that site's other neighbours are 2 W at 3.29 Å. One Cl lies 0.10 Å outwards from a site of S, with 3 W at 2.47, 2.49 and 2.55 Å. The two sites are 3.16 Å apart, in one plane of atoms. The Cl and the other Cl are 2.97 Å apart.", "largest_moments_μB": ["W 0.40", "W 0.37", "Cl 0.07", "W -0.06"], "Bader_charges_e": ["Cl -0.62", "Cl -0.54"], "one_electron_levels_in_the_gap_eV": {"HSE06": ["0.13: up, filled, 64% on W, 29% on S, 6% on Cl", "0.67: up, filled, 60% on W, 26% on S, 14% on Cl", "1.23: up, filled, 63% on W, 30% on S, 7% on Cl", "0.92: down, filled, 62% on W, 26% on S, 12% on Cl", "2.10: down, empty, 64% on W, 30% on S, 6% on Cl"], "r²SCAN+rVV10 with spin–orbit coupling": ["0.67: filled", "0.87: filled", "1.17: filled", "1.50: empty"]}, "charge_correction_eV": 0.82, "nearest_atoms": ["Cl 0.64 -1.28 2.51", "Cl -0.64 1.28 1.70", "W -0.38 -0.78 0.21", "W -2.26 2.19 0.07", "W 0.99 2.16 0.04", "W 0.92 -3.28 -0.10", "W 2.49 -0.53 -0.10", "S -0.64 1.10 -1.35", "S -2.22 -1.51 1.61", "S 4.03 -1.46 1.49", "S 2.48 -4.16 1.50", "S -0.59 -4.20 1.54", "S 2.55 1.21 1.56", "S 0.96 3.99 1.58", "S -2.22 4.02 1.61", "S -3.82 1.27 1.62", "S 0.93 -1.48 -1.63"], "next_states_found": [{"higher_by_eV": {"HSE06": 0.0}, "net_spin_μB": 1, "structure": "One Cl lies 0.16 Å outwards and 0.11 Å sideways from a site of S, with 3 W at 2.48 (×2) and 2.67 Å. One Cl lies 0.63 Å outwards and 0.32 Å sideways from a site of S, with 2 W at 2.54 and 2.60 Å. From it, that site's other neighbours are 1 W at 3.21 Å. The two sites are 3.16 Å apart, in one plane of atoms. Of the host's atoms, these have drawn together: W–W from 3.16 to 2.76 Å. The Cl and the other Cl are 3.01 Å apart."}, {"higher_by_eV": {"HSE06": 0.21}, "net_spin_μB": 1, "structure": "One Cl lies 0.17 Å outwards and 0.07 Å sideways from a site of S, with 3 W at 2.49 (×2) and 2.95 Å. One Cl lies 0.24 Å outwards and 0.18 Å sideways from a site of S, with 3 W at 2.48, 2.51 and 2.85 Å. The two sites are 3.16 Å apart, in one plane of atoms. The Cl and the other Cl are 3.27 Å apart."}]}], "lowest_neutral_shapes_of_the_search": [{"method": "r²SCAN+rVV10, roughly, in the small cell", "above_the_lowest_eV": 0.0, "net_spin_μB": 0, "structure": "One Cl lies 0.28 Å outwards and 0.18 Å sideways from a site of S, with 3 W at 2.50 (×2) and 2.89 Å. One Cl lies 0.26 Å outwards and 0.15 Å sideways from a site of S, with 3 W at 2.49 (×2) and 2.85 Å. The two sites are 3.16 Å apart, in one plane of atoms. The Cl and the other Cl are 3.22 Å apart."}, {"method": "r²SCAN+rVV10, roughly, in the small cell", "above_the_lowest_eV": 0.17, "net_spin_μB": 0, "structure": "One Cl lies 0.49 Å outwards and 0.33 Å sideways from a site of S, with 3 W at 2.54 (×2) and 3.09 Å. One Cl lies 0.07 Å outwards from a site of S, with 3 W at 2.45, 2.50 and 2.52 Å. The two sites are 3.17 Å apart, in one plane of atoms. The Cl and the other Cl are 3.46 Å apart."}, {"method": "r²SCAN+rVV10, roughly, in the small cell", "above_the_lowest_eV": 0.19, "net_spin_μB": 0, "structure": "One Cl lies 0.56 Å outwards and 0.33 Å sideways from a site of S, with 3 W at 2.54, 2.61 and 3.09 Å. One Cl lies 0.09 Å outwards from a site of S, with 3 W at 2.47, 2.49 and 2.58 Å. The two sites are 3.18 Å apart, in one plane of atoms. The Cl and the other Cl are 3.01 Å apart."}], "run_times": ["r²SCAN+rVV10 single point in our DFT code (48 atoms): 13 s on 4 vCPUs (AMD EPYC).", "r²SCAN+rVV10 rough relaxations of the search, up to eight in turn, in our DFT code, 17 runs (48 atoms): 24 to 5,303 s each on 4 vCPUs (AMD EPYC, Intel Xeon).", "relaxations with a learned potential, and not DFT (48 atoms): 10 s on one shared H100.", "relaxations with the learned potential PET-MAD, and not DFT (48 atoms): 124 s on 16 vCPUs (AMD EPYC).", "r²SCAN+rVV10 single point in our DFT code, 7 runs (108 atoms): 21 to 133 s each on 16 vCPUs (AMD EPYC, AMD EPYC 9755, Intel Xeon).", "r²SCAN+rVV10 relaxation in our DFT code, 12 runs (108 atoms): 35 to 598 s each on 16 vCPUs (AMD EPYC, Intel Xeon).", "HSE06 single point in our DFT code (108 atoms): 15 s on one H200.", "HSE06 relaxation in our DFT code, 18 runs (108 atoms): 11 to 36 s each on one H100.", "HSE06 search for a lower electronic state in our DFT code, 7 runs (108 atoms): 29 to 46 s each on one H100.", "r²SCAN+rVV10 search for a lower electronic state in our DFT code, 7 runs (108 atoms): 145 to 1,014 s each on 16 vCPUs (AMD EPYC, Intel Xeon).", "screened hybrid single point in our DFT code (108 atoms): 20 s on one H200.", "screened hybrid single point with a search for a lower electronic state in our DFT code, 5 runs (108 atoms): 35 to 76 s each on one H100.", "rev-vdW-DF2 single point in our DFT code (108 atoms): 19 s on 16 vCPUs (AMD EPYC).", "rev-vdW-DF2 relaxation with a search for a lower electronic state in our DFT code, 5 runs (108 atoms): 71 to 510 s each on 16 vCPUs (AMD EPYC, Intel Xeon).", "r²SCAN+rVV10 spin–orbit single point in our DFT code (108 atoms): 9 s on one H200.", "r²SCAN+rVV10 spin–orbit single point with a search for a lower electronic state in our DFT code, 5 runs (108 atoms): 16 to 31 s each on one H100."]}